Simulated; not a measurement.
{"formula": "CrSiO3", "space_group": "C2/c", "property": "Bader charges", "method": {"name": "r²SCAN+U (U = 1 eV on Cr), with Bader's analysis of the density", "program": "our DFT code", "known_error": "In our tests on over 100 crystals, our DFT code's and VASP's mean charges of an element differed by 0.01 e in the median, and by about 0.3 e at most, in perchlorates, where our DFT code's match a calculation with all the electrons."}, "notes": ["Sites are numbered by element in the order of the structure's list, and are given only where an element's atoms differ by 0.05 e or more.", "A Bader charge is not an oxidation state: in a salt it's usually smaller, and in an alloy it also counts how the atoms share the space.", "Our own script averages the atoms' charges, and gives any maximum of the density on a bond between two like atoms of a non-metal or metalloid to those atoms.", "The remaining notes are on the crystal's structure and ground state.", "In our tests on oxides, the gap in r²SCAN with a U missed measured ones by 0.5 eV on average, and was about as often too wide as too narrow.", "r²SCAN+U can choose the wrong magnetic order, or give one to a crystal that really has none."], "caution": "The crystal's structure or ground state is in some doubt; see the notes after the results.", "values": {"mean_charges_e": {"Cr": 1.52, "Si": 3.33, "O": -1.62}, "charges_of_unlike_sites_e": {"O1": -1.58, "O2": -1.57, "O3": -1.7}, "mean_basin_volumes_Å3": {"Cr": 10.9, "Si": 2.8, "O": 14.6}}, "structure": {"cell": {"a": 10.095, "b": 9.217, "c": 5.317, "beta": 111.39}, "sites": [["Cr", "4e", 0, 0.0999, 0.25], ["Cr", "4e", 0, 0.7347, 0.25], ["Si", "8f", 0.2073, 0.4114, 0.2266], ["O", "8f", 0.1202, 0.0955, 0.6495], ["O", "8f", 0.1281, 0.2583, 0.1413], ["O", "8f", 0.1523, 0.4959, 0.4418]], "relaxed_in": "r²SCAN+U (U = 1 eV on Cr)", "starting_structure": "a calculated one from the Open Quantum Materials Database"}, "ground_state": {"method": "r²SCAN+U", "program": "our DFT code", "energy_above_hull_meV_per_atom": 110, "magnetic_order": "antiferromagnetic"}, "notes_on_the_results": {"notes": ["The remaining notes are on the crystal's structure and ground state.", "The lowest calculated mixture of competing phases rests on the fitted energy of Cr, with which that metal's compounds are usually off by 0.1 eV for each of its atoms, and seldom by over 0.3. Alloys and other metal-rich compounds of Cr are left out in r²SCAN+U, and one of them might lower the mixture."]}, "run_times": {"this_property": ["Our DFT code, r²SCAN+U single point with Bader charges (20 atoms, 168 k-points, spin-polarised): 43 s on 16 vCPUs (AMD EPYC)."]}}